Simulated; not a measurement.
{"formula": "K3Mn2InCl9", "space_group": "P-3m1", "property": "band gap", "method": {"name": "HSE06, without phonons or spin–orbit coupling", "program": "dft", "known_error": "We have no test on such magnets, and in our tests on 44 magnetic insulators of 3d metals HSE06 missed the measured gap by 0.7 eV on average."}, "notes": ["Whether the gap is direct is judged in the zone of the magnetic cell, which is twice as large as the crystal's primitive cell and folds its bands.", "HSE06 can hold up moments and open a false gap in a compound that is really a metal, as many with one d electron or a mixed valence are.", "HSE06 with spin–orbit coupling isn't set up here for magnets.", "Spin–orbit coupling, which is left out, may change this gap.", "The remaining notes are on the crystal's structure and ground state.", "r²SCAN+U+rVV10 can choose the wrong magnetic order, or give one to a crystal that really has none."], "caution": "The crystal's structure or ground state is in some doubt; see the notes after the results.", "values": {"band_gap_eV": 0.32, "gap_type": "indirect", "least_direct_gap_eV": 0.79, "band_gap_with_spin_orbit_eV": null, "sizes_of_the_largest_moments_within_atomic_spheres_μB": {"Mn": 4.39, "In": 0.28}}, "structure": {"cell": {"a": 7.2, "c": 8.887}, "sites": [["K", "1a", 0, 0, 0], ["K", "2d", "1/3", "2/3", 0.3236], ["Mn", "2d", "1/3", "2/3", 0.8421], ["In", "1b", 0, 0, 0.5], ["Cl", "3e", 0.5, 0, 0], ["Cl", "6i", 0.1722, 0.8278, 0.6779]], "relaxed_in": "r²SCAN+U+rVV10 (U = 1.7 eV on Mn)", "starting_structure": "a calculated one from the Alexandria database"}, "ground_state": {"method": "r²SCAN+U+rVV10", "program": "dft", "energy_above_hull_meV_per_atom": 90, "band_gap_eV": 0.0, "magnetic_order": "antiferromagnetic"}, "notes_on_the_results": {"notes": ["The remaining notes are on the crystal's structure and ground state.", "The ground state's Fermi level lies about 0.6 eV above a gap of about 1.6 eV, with 2 electrons between them for every 30 atoms, and about 1.1 eV below a gap of about 1.3 eV, with 2 holes between them for every 30 atoms.", "The crystal comes out as a metal with its U, which suits insulators: a U favours moments, and an order of charges or orbitals that would open a gap can be missed."]}, "run_times": {"this_property": ["HSE06 single point with band energies, 3 runs (30 atoms, 9 k-points, spin-polarised): from 99 s (bands at 3 k-points) to 1.9 min (bands at 4 k-points) on 32 vCPUs (Intel Xeon), summing to 5.3 min.", "PBEsol+U single point, 2 runs (30 atoms, 4 k-points, spin-polarised): 12 to 23 s each on 4 vCPUs (Intel Xeon).", "PBEsol+U search for the lowest filling of the orbitals (30 atoms, 4 k-points, spin-polarised, light settings): 29 s on 4 vCPUs (Intel Xeon).", "Together these used 2.9 vCPU-hours."]}}